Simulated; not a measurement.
{"formula": "CaY3Ti4O12", "space_group": "P1", "property": "Bader charges", "method": {"name": "r²SCAN+U (U = 1.4 eV on Ti), with Bader's analysis of the density", "program": "our DFT code", "known_error": "In our tests on over 100 crystals, our DFT code's and VASP's mean charges of an element differed by 0.01 e in the median, and by about 0.3 e at most, in perchlorates, where our DFT code's match a calculation with all the electrons."}, "notes": ["Sites are numbered by element in the order of the structure's list, and are given only where an element's atoms differ by 0.05 e or more.", "A Bader charge is not an oxidation state: in a salt it's usually smaller, and in an alloy it also counts how the atoms share the space.", "Our own script averages the atoms' charges, and gives any maximum of the density on a bond between two like atoms of a non-metal or metalloid to those atoms.", "The remaining notes are on the crystal's structure and ground state.", "r²SCAN+U can choose the wrong magnetic order, or give one to a crystal that really has none.", "A U can give moments to a compound with one d electron that really has none, as it does the metal SrVO₃, and VO₂, whose ions really pair.", "With a U, an order of the d orbitals can distort a crystal far more than it really does."], "caution": "The crystal's structure or ground state is in some doubt; see the notes after the results.", "values": {"mean_charges_e": {"Ca": 1.59, "Y": 2.23, "Ti": 2.12, "O": -1.4}, "charges_of_unlike_sites_e": {"Ti1": 2.04, "Ti2": 2.34, "Ti3": 2.04, "Ti4": 2.06, "O1": -1.4, "O2": -1.4, "O3": -1.37, "O4": -1.41, "O5": -1.39, "O6": -1.39, "O7": -1.36, "O8": -1.4, "O9": -1.42, "O10": -1.39, "O11": -1.41, "O12": -1.4}, "mean_basin_volumes_Å3": {"Ca": 11.4, "Y": 12.2, "Ti": 7.6, "O": 12.7}}, "structure": {"cell": {"a": 5.355, "b": 5.631, "c": 7.667, "alpha": 89.85, "beta": 89.94, "gamma": 89.98}, "sites": [["Ca", "1a", 0, 0, 0], ["Y", "1a", 0.4662, 0.5074, 0.9986], ["Y", "1a", 0.5052, 0.3702, 0.5043], ["Y", "1a", 0.968, 0.8672, 0.5053], ["Ti", "1a", 0.4833, 0.9393, 0.7532], ["Ti", "1a", 0.4843, 0.9397, 0.249], ["Ti", "1a", 0.9883, 0.4352, 0.7537], ["Ti", "1a", 0.9877, 0.4359, 0.2501], ["O", "1a", 0.0998, 0.4756, 0.4961], ["O", "1a", 0.1874, 0.7451, 0.8003], ["O", "1a", 0.1966, 0.7422, 0.1983], ["O", "1a", 0.2998, 0.2571, 0.7993], ["O", "1a", 0.3094, 0.2428, 0.1979], ["O", "1a", 0.3671, 0.9809, 0.495], ["O", "1a", 0.5866, 0.8998, 0.0111], ["O", "1a", 0.6792, 0.6468, 0.3174], ["O", "1a", 0.6844, 0.6281, 0.6989], ["O", "1a", 0.7817, 0.1301, 0.3178], ["O", "1a", 0.7869, 0.1276, 0.6937], ["O", "1a", 0.8704, 0.4063, 0.0095]], "relaxed_in": "r²SCAN+U (U = 1.4 eV on Ti)", "starting_structure": "a calculated one from the Materials Project"}, "ground_state": {"method": "r²SCAN+U", "program": "our DFT code", "energy_above_hull_meV_per_atom": 0, "magnetic_order": "ferrimagnetic", "kind_of_order_is_decided_in_this_method": false}, "notes_on_the_results": {"notes": ["The remaining notes are on the crystal's structure and ground state.", "The crystal's relaxation began in space group Pm with 20 atoms in the primitive cell, and didn't keep that symmetry.", "Against the structure on which the magnetic orders were first compared, the lowest one's relaxation shifts atoms by up to 0.09 Å."]}, "run_times": {"this_property": ["Our DFT code, r²SCAN+U single point with Bader charges (20 atoms, 180 k-points, spin-polarised): 2.1 min on 16 vCPUs (AMD EPYC)."]}}